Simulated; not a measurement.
{"material": "amorphous SiO₂/largely crystalline HfO₂ with an oxide layer of 50% Be and 50% C, at 3.6×10¹⁴ cations/cm²", "family": "thinner and thicker dipole layers between amorphous silica and largely crystalline hafnia", "design": {"dopant": "Be", "codopant": "C", "share": 50, "cations": 4}, "added_cations_1e14_per_cm2": {"Be": 1.81, "C": 1.81}, "method": "Learned potentials made this structure. NEP89 quenched the two films, and PET-MAD relaxed them, and then, with every mass set to 25 u, melted the middle of the stack at 5000 K, held it at 3200 K for 4.5 ps, cooled it to 1400 K in 9 ps and then to 100 K, and relaxed it. r²SCAN at 500 eV (PAW, Γ point, dipole correction) then relaxed it for up to 12 steps, towards 0.12 eV/Å. Atoms tagged 0 stayed where the potentials put them, and those tagged 2 moved as one body. The undoped stacks' and crystalline oxides' values were calculated beforehand in the DFT code, with the same PAW files. A threshold shift is the vacuum step of a blank, which is the same stack with a layer of HfO₂, less this stack's. In trials with C alone, at eight cations a cell, no chain of bonds joined the silica to the hafnia in 12 of 16 cells. The shift of such a cell is that of two separate faces with the oxide between them, and not of a bonded gate stack. About half of the carbon was free CO₂. The blank's layer has as many cations as this one. What HSE06 adds to the blank is taken from a blank with eight. No cell was tested for whether bonds still join the silica to the hafnia.", "check_against_measurements": "At this dose the method failed its check. With La, Al and Y, mean shifts from the blank were 0.165 V off, where predicting no shift gives 0.166, though the three came out in the measured order. From the stack with no layer, which wasn't the check's zero, they were 0.05 V off. The measured values were interpolated or scaled from other doses, and the other elements and quantities are unchecked at this one. No measured shift was compared for Be. No measured shift was compared for C.", "limits": "There is no silicon channel, gate metal or fixed charge, and the layer was put at the interface by hand. The potentials have no explicit long-range electrostatics. PET-MAD's energies favour large dipoles more than r²SCAN's do, so it probably exaggerates differences between layers. The slab's free faces can set its gap. The melt's height is fixed by an assumed volume for each oxide, which the added thickness mostly repeats.", "note": "This is one small glass. Its step scatters from glass to glass by 0.6 to 1.2 V, depending on the layer, so only the mean of many is a prediction. A state's shares are as the DFT code divides it among the atoms, and another division would give other shares.", "zero_of_the_shifts": "The blank only adds HfO₂ to HfO₂, which should shift nothing, yet its vacuum step lies 0.21 ± 0.05 V from that of the stack with no layer, for an unknown cause. So the zero of these shifts is unsure by about that much, and those from the blank were mostly more negative than the measured ones. This layer's mean shift is negative from the blank and positive from the stack with no layer, so the calculation doesn't show which way it moves a threshold.", "threshold_shift_of_all_cells_V": {"mean": -0.078, "standard_error": 0.097, "cells": 120, "mean_from_the_stack_with_no_layer": 0.145}, "r2SCAN": {"vacuum_step_hafnia_less_silica_eV": -1.995, "slab_gap_eV": 4.242, "highest_filled_state_shares": {"O": 0.96, "Si": 0.03, "Hf": 0.01, "C": 0.0, "Be": 0.0}, "lowest_empty_state_shares": {"O": 0.39, "Si": 0.0, "Hf": 0.6, "C": 0.0, "Be": 0.0}, "threshold_shift_V": 0.076, "largest_force_left_eV_per_angstrom": 0.413, "dopants": {"Be": {"effective_coordination_number": 3.39, "oxygen_bond_angstrom": 1.611, "share_of_its_oxygens_on_Si": 0.29, "share_of_its_oxygens_on_Hf": 0.86}, "C": {"effective_coordination_number": 2.88, "oxygen_bond_angstrom": 1.281, "share_of_its_oxygens_on_Si": 0.17, "share_of_its_oxygens_on_Hf": 0.5}}, "Si_O_Si_bridges": 44, "oxygens_on_one_Si": 8, "O_O_bonds": 0}, "structure_from_the_learned_potentials": {"cell_angstrom": [10.5, 10.5, 28.0], "elements": "O O O O O O O O Si O Si O O O Si O Si O O Si O Si O O Si Si Si O O O Si O O O Si O Si O O O Si O O O O O O O O Si Si Si Si O Si O O O O Si O O Si O Si O Si O O O Si Si Hf O O Hf Hf O O O O Hf O O O O O Hf O Hf O O O O Hf O O Hf O Hf O Hf O O O O O O Hf O O O O Hf Hf Hf O Hf O O Hf O O O Hf O Hf O O O Hf Hf O O Hf O Hf O O O Hf O Hf O C O O O C O Be Be O O", "tags": "0010101011011011001010000001111001010101011010001010001011110011101010112121222212122121111211212112121222112222121121221121221221221121111212111111111111", "positions_angstrom": [[5.346, 7.885, 5.629], [6.791, 5.822, 6.03], [6.465, 10.374, 10.302], [0.037, 2.566, 6.845], [6.465, 2.434, 10.063], [3.437, 4.273, 8.264], [5.214, 1.18, 12.116], [1.665, 0.792, 5.877], [4.523, 7.882, 11.61], [8.705, 1.34, 10.446], [1.586, 2.216, 6.639], [7.402, 5.279, 10.133], [0.392, 7.418, 11.697], [2.336, 8.826, 7.375], [7.334, 1.078, 9.604], [1.571, 3.199, 9.939], [7.77, 0.373, 6.478], [4.191, 5.452, 6.005], [10.058, 1.203, 12.826], [1.474, 7.513, 7.852], [7.605, 0.131, 12.593], [8.383, 5.905, 6.299], [7.542, 0.557, 8.073], [5.347, 9.317, 7.825], [9.937, 8.491, 6.089], [5.214, 8.133, 8.94], [2.143, 9.734, 6.014], [4.091, 0.59, 15.446], [5.598, 6.642, 11.608], [4.183, 8.42, 10.096], [9.55, 8.227, 11.993], [5.153, 6.782, 8.025], [8.458, 3.424, 8.164], [1.79, 9.697, 14.163], [2.932, 2.97, 9.079], [5.284, 9.095, 12.395], [5.375, 6.476, 6.428], [8.242, 7.3, 11.708], [8.534, 5.994, 7.924], [3.006, 7.473, 11.995], [9.028, 3.075, 6.666], [6.105, 2.362, 16.744], [9.963, 4.805, 9.79], [8.937, 9.77, 6.178], [1.826, 5.406, 11.004], [9.098, 7.178, 5.552], [3.725, 9.862, 5.573], [1.899, 6.135, 7.072], [9.546, 9.593, 11.136], [8.52, 4.809, 9.034], [7.024, 6.74, 10.776], [2.922, 4.879, 6.833], [5.168, 9.394, 6.197], [10.449, 7.977, 7.543], [0.24, 9.244, 14.603], [0.84, 8.941, 5.31], [6.682, 7.845, 9.645], [2.055, 1.672, 14.891], [9.655, 8.774, 13.512], [2.517, 0.137, 15.277], [6.382, 10.398, 5.764], [2.355, 1.893, 8.025], [1.77, 6.994, 11.01], [3.983, 2.214, 9.983], [9.032, 0.492, 11.815], [8.192, 1.866, 5.97], [6.158, 10.378, 11.908], [2.261, 3.598, 6.041], [1.737, 7.43, 9.443], [8.988, 4.465, 5.814], [0.687, 4.284, 10.733], [5.16, 2.391, 11.042], [3.908, 2.297, 22.265], [0.501, 7.886, 15.437], [2.619, 4.05, 22.635], [5.506, 7.435, 17.56], [1.242, 4.048, 21.165], [0.12, 9.299, 20.868], [7.9, 5.792, 20.674], [7.894, 9.294, 20.674], [4.118, 7.544, 19.022], [3.904, 9.297, 22.266], [10.177, 10.46, 15.525], [5.373, 5.798, 20.867], [5.058, 7.547, 22.686], [7.024, 7.484, 19.024], [2.646, 9.297, 20.682], [0.641, 2.687, 13.652], [9.086, 3.663, 18.496], [0.159, 4.126, 17.15], [4.326, 9.01, 17.018], [7.864, 7.546, 22.626], [9.001, 0.909, 18.55], [6.649, 5.698, 17.084], [1.241, 7.55, 21.167], [9.462, 5.948, 17.395], [2.613, 0.547, 22.637], [3.0, 9.394, 18.562], [1.418, 4.116, 19.024], [3.91, 5.797, 22.263], [9.796, 9.0, 17.919], [6.493, 4.048, 21.16], [4.203, 5.877, 17.059], [10.305, 7.55, 22.69], [5.06, 4.047, 22.688], [2.616, 7.55, 22.638], [3.957, 0.71, 18.409], [0.937, 2.252, 17.364], [9.153, 9.297, 22.258], [2.65, 5.801, 20.682], [0.122, 2.299, 20.869], [5.369, 9.299, 20.87], [3.935, 4.054, 18.949], [9.155, 2.298, 22.258], [5.518, 0.219, 17.012], [0.11, 0.418, 17.414], [5.056, 0.548, 22.69], [2.675, 2.368, 18.512], [7.863, 0.55, 22.623], [10.303, 0.548, 22.687], [0.313, 7.363, 17.245], [0.136, 3.751, 15.214], [7.866, 4.05, 22.636], [6.486, 0.327, 18.93], [6.486, 0.549, 21.158], [7.896, 2.306, 20.675], [7.94, 9.492, 18.597], [0.125, 5.8, 20.874], [10.307, 4.046, 22.689], [1.47, 0.416, 19.07], [1.239, 0.548, 21.165], [9.154, 5.796, 22.261], [4.312, 3.132, 14.218], [7.979, 2.863, 15.576], [6.489, 7.549, 21.157], [1.569, 7.655, 18.868], [2.847, 5.806, 18.595], [7.164, 0.758, 15.77], [1.982, 10.035, 16.753], [2.648, 2.295, 20.683], [7.93, 5.426, 18.591], [5.37, 2.299, 20.869], [5.232, 4.122, 17.43], [6.532, 4.058, 19.051], [7.185, 2.033, 15.951], [1.503, 5.692, 17.056], [3.592, 2.952, 16.76], [0.101, 3.816, 12.143], [3.839, 3.298, 13.062], [4.713, 3.624, 12.074], [8.666, 2.309, 19.183], [3.543, 2.266, 15.342], [6.799, 9.028, 17.009], [2.62, 3.202, 12.772]]}, "structure_after_r2SCAN": {"cell_angstrom": [10.5, 10.5, 28.0], "elements": "O O O O O O O O Si O Si O O O Si O Si O O Si O Si O O Si Si Si O O O Si O O O Si O Si O O O Si O O O O O O O O Si Si Si Si O Si O O O O Si O O Si O Si O Si O O O Si Si Hf O O Hf Hf O O O O Hf O O O O O Hf O Hf O O O O Hf O O Hf O Hf O Hf O O O O O O Hf O O O O Hf Hf Hf O Hf O O Hf O O O Hf O Hf O O O Hf Hf O O Hf O Hf O O O Hf O Hf O C O O O C O Be Be O O", "tags": "0010101011011011001010000001111001010101011010001010001011110011101010112121222212122121111211212112121222112222121121221121221221221121111212111111111111", "positions_angstrom": [[5.346, 7.885, 5.629], [6.791, 5.822, 6.03], [6.456, 10.246, 10.281], [0.037, 2.566, 6.845], [6.476, 2.302, 10.185], [3.437, 4.273, 8.264], [5.044, 0.937, 12.034], [1.665, 0.792, 5.877], [4.442, 7.756, 11.56], [8.707, 1.156, 10.47], [1.586, 2.216, 6.639], [7.285, 5.158, 10.034], [0.295, 7.274, 11.633], [2.336, 8.826, 7.375], [7.326, 0.975, 9.629], [1.538, 3.17, 9.895], [7.77, 0.373, 6.478], [4.191, 5.452, 6.005], [10.012, 0.905, 12.85], [1.474, 7.513, 7.852], [7.489, 0.037, 12.616], [8.383, 5.905, 6.299], [7.542, 0.557, 8.073], [5.347, 9.317, 7.825], [9.937, 8.491, 6.089], [5.214, 8.133, 8.94], [2.143, 9.734, 6.014], [3.918, -0.057, 15.443], [5.448, 6.465, 11.504], [4.146, 8.379, 10.074], [9.402, 7.954, 11.982], [5.153, 6.782, 8.025], [8.458, 3.424, 8.164], [1.598, 9.1, 14.178], [2.932, 2.97, 9.079], [5.281, 8.895, 12.372], [5.375, 6.476, 6.428], [8.121, 7.014, 11.697], [8.534, 5.994, 7.924], [2.923, 7.419, 11.972], [9.028, 3.075, 6.666], [5.994, 1.746, 16.702], [9.906, 4.785, 9.885], [8.937, 9.77, 6.178], [1.78, 5.304, 11.081], [9.098, 7.178, 5.552], [3.725, 9.862, 5.573], [1.899, 6.135, 7.072], [9.346, 9.35, 11.192], [8.52, 4.809, 9.034], [6.899, 6.58, 10.725], [2.922, 4.879, 6.833], [5.168, 9.394, 6.197], [10.449, 7.977, 7.543], [0.063, 8.659, 14.642], [0.84, 8.941, 5.31], [6.649, 7.784, 9.678], [1.951, 1.114, 14.804], [9.451, 8.323, 13.543], [2.312, -0.43, 15.268], [6.382, 10.398, 5.764], [2.355, 1.893, 8.025], [1.703, 6.89, 10.996], [3.987, 2.288, 10.022], [8.938, 0.285, 11.837], [8.192, 1.866, 5.97], [6.084, 10.214, 11.872], [2.261, 3.598, 6.041], [1.718, 7.342, 9.438], [8.988, 4.465, 5.814], [0.648, 4.182, 10.768], [5.138, 2.261, 11.108], [3.619, 1.587, 22.28], [0.284, 7.275, 15.449], [2.33, 3.34, 22.65], [5.214, 6.734, 17.58], [0.954, 3.339, 21.18], [-0.169, 8.589, 20.883], [7.611, 5.082, 20.689], [7.606, 8.584, 20.689], [3.823, 6.839, 19.027], [3.616, 8.587, 22.28], [9.99, 9.865, 15.548], [5.084, 5.088, 20.882], [4.77, 6.837, 22.701], [6.737, 6.783, 19.042], [2.357, 8.587, 20.697], [0.645, 2.353, 13.61], [8.874, 3.037, 18.73], [-0.198, 3.404, 17.159], [4.048, 8.343, 17.047], [7.575, 6.836, 22.641], [8.793, 0.22, 18.696], [6.365, 4.996, 17.098], [0.953, 6.84, 21.182], [9.13, 5.255, 17.367], [2.325, -0.163, 22.652], [2.711, 8.71, 18.563], [1.144, 3.402, 19.039], [3.621, 5.087, 22.278], [9.516, 8.317, 17.887], [6.205, 3.339, 21.175], [3.9, 5.164, 17.075], [10.016, 6.84, 22.705], [4.772, 3.338, 22.702], [2.327, 6.84, 22.653], [3.718, 0.001, 18.476], [0.695, 1.587, 17.348], [8.864, 8.587, 22.273], [2.361, 5.091, 20.696], [-0.166, 1.59, 20.884], [5.08, 8.589, 20.885], [3.65, 3.353, 18.96], [8.866, 1.588, 22.273], [5.26, -0.456, 17.071], [-0.169, -0.228, 17.442], [4.767, -0.162, 22.704], [2.413, 1.672, 18.524], [7.574, -0.16, 22.638], [10.014, -0.162, 22.702], [0.005, 6.65, 17.222], [-0.034, 3.217, 15.19], [7.577, 3.341, 22.65], [6.23, -0.352, 18.965], [6.197, -0.161, 21.172], [7.608, 1.596, 20.69], [7.679, 8.817, 18.604], [-0.163, 5.09, 20.889], [10.019, 3.337, 22.704], [1.204, -0.275, 19.08], [0.951, -0.161, 21.18], [8.866, 5.086, 22.276], [4.285, 2.593, 14.348], [8.234, 2.069, 16.37], [6.2, 6.839, 21.172], [1.263, 6.962, 18.841], [2.537, 5.092, 18.595], [7.232, 0.051, 16.278], [1.772, 9.505, 16.751], [2.359, 1.585, 20.698], [7.647, 4.734, 18.62], [5.082, 1.589, 20.884], [4.969, 3.436, 17.447], [6.252, 3.358, 19.059], [7.246, 1.328, 16.421], [1.167, 4.966, 17.084], [3.418, 2.184, 16.796], [0.112, 3.556, 12.141], [3.859, 2.949, 13.212], [4.773, 3.371, 12.303], [8.475, 1.63, 19.305], [3.431, 1.619, 15.326], [6.492, 8.325, 17.05], [2.647, 2.948, 12.88]]}, "run_times": ["melt and quench of 2 cells with the learned potential PET-MAD, 64 runs (154 atoms): 2,190 to 4,213 s each on 4 vCPUs (AMD EPYC, Intel Xeon).", "r²SCAN relaxation, 121 runs (154 atoms): 111 to 4,008 s each on 16 vCPUs (AMD EPYC, Intel Xeon).", "HSE06 single point, 4 runs (154 atoms): 328 to 388 s each on 16 vCPUs (AMD EPYC)."]}